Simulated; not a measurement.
{"formula": "La2BiO5", "space_group": "P2_1/c", "property": "electric field gradients and quadrupole couplings", "method": {"name": "r²SCAN", "program": "dft", "known_error": "In our tests on 74 crystals, 83 quadrupole couplings of various elements lay typically 10% from the measured ones, and within 25% four times in five, though small ones can be far off."}, "notes": ["The gradients are for atoms at rest. Vzz is the tensor's principal value of largest size. A coupling is the size of eQVzz/h, for the isotope's tabulated quadrupole moment Q (Stone, IAEA, INDC(NDS)-0833, 2021, and for Bi arXiv:2503.19488). A site's number counts its element's sites in the structure's order. The gradients are calculated with harder PAW data than usual, which can change the gradients at elements other than Bi by about a tenth.", "Spin–orbit coupling is left out, which can move the gradients at and beside Bi. In our tests it moved some heavy elements' by next to nothing, and Bi's in Bi₂Se₃ by over half."], "caution": "Some of these results are doubtful; see the notes after them.", "structure": {"cell": {"a": 9.864, "b": 7.71, "c": 7.077, "beta": 106.83}, "sites": [["La", "4e", 0.0169, 0.1279, 0.24], ["La", "4e", 0.3573, 0.1294, 0.051], ["Bi", "4e", 0.3197, 0.6078, 0.0621], ["O", "4e", 0.0993, 0.626, 0.984], ["O", "4e", 0.1082, 0.1159, 0.9406], ["O", "4e", 0.2825, 0.1, 0.3512], ["O", "4e", 0.3287, 0.6787, 0.3731], ["O", "4e", 0.4472, 0.1052, 0.7547]], "relaxed_in": "r²SCAN", "starting_structure": "a calculated one from the Alexandria database"}, "values": {"sites": {"La1": {"Vzz_1e21_V_per_m2": 11.5, "asymmetry": 0.93, "isotope": "139La", "quadrupole_coupling_size_MHz": 57.3, "highest_NQR_line_MHz": 11.1}, "La2": {"Vzz_1e21_V_per_m2": -7.57, "asymmetry": 0.32, "isotope": "139La", "quadrupole_coupling_size_MHz": 37.7, "highest_NQR_line_MHz": 7.99}, "Bi": {"Vzz_1e21_V_per_m2": -19.3, "asymmetry": 0.6, "Vzz_axis": "at 27° to its shortest bond (to O)", "isotope": "209Bi", "quadrupole_coupling_size_MHz": 197, "highest_NQR_line_MHz": 31.9}, "O1": {"Vzz_1e21_V_per_m2": 7.67, "asymmetry": 0.07, "isotope": "17O", "quadrupole_coupling_size_MHz": 4.74, "highest_NQR_line_MHz": 1.42}, "O2": {"Vzz_1e21_V_per_m2": 1.24, "asymmetry": 0.16, "isotope": "17O", "quadrupole_coupling_size_MHz": 0.765, "highest_NQR_line_MHz": 0.228}, "O3": {"Vzz_1e21_V_per_m2": 7.15, "asymmetry": 0.16, "isotope": "17O", "quadrupole_coupling_size_MHz": 4.43, "highest_NQR_line_MHz": 1.32}, "O4": {"Vzz_1e21_V_per_m2": 13.6, "asymmetry": 0.15, "isotope": "17O", "quadrupole_coupling_size_MHz": 8.45, "highest_NQR_line_MHz": 2.52}, "O5": {"Vzz_1e21_V_per_m2": 7.96, "asymmetry": 0.39, "isotope": "17O", "quadrupole_coupling_size_MHz": 4.93, "highest_NQR_line_MHz": 1.44}}}, "ground_state": {"method": "r²SCAN", "program": "dft", "energy_above_hull_meV_per_atom": 82, "magnetic_order": "none"}, "notes_on_the_results": {"notes": ["By Löwdin's projections, Bi's p orbital along the axis of Vzz holds 0.60 electrons, and the two across it 0.56 each on average. These counts move charge from anions to cations, so they compare only between sites with like neighbours, and to about 0.03 electron. In our tests an imbalance of under 0.2 electron followed the gradient poorly.", "At La1, La2, O1, O2, O3, O4 and O5, a coarser mesh of k-points may change the gradient by up to a quarter, or by 0.04 × 10²¹ V/m² where it is small.", "Where the asymmetry is near 1, Vzz's sign and axis say little.", "The remaining notes are on the crystal's structure and ground state.", "The ground state's bands, in r²SCAN, touch or overlap only slightly, and that functional can close a real gap."]}, "run_times": {"this_property": ["r²SCAN single point with electric field gradients, 2 runs (32 atoms, 800 eV cutoff): 64 s (200 k-points) and 95 s (120 k-points) on 16 vCPUs (AMD EPYC).", "r²SCAN single point (32 atoms, 200 k-points): 70 s on 16 vCPUs (AMD EPYC).", "Together these used 61 vCPU-minutes."]}}